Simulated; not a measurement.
{"formula": "Cu2Mn3Cr(PO4)6", "space_group": "P1", "property": "relaxed structure and formation energy", "method": {"name": "r²SCAN+U (U = 3 eV on Cu, 1.7 eV on Mn and 1 eV on Cr)", "program": "dft", "known_error": "On oxides, oxysalts and halides of mono- and divalent Cu in our tests, each left out of the fit of its elements' energies, it missed measured formation enthalpies by 0.02 eV per atom on average. Its competing phases and elements may have used any of our builds. Put on one zero, their energies agreed within 0.13 meV per atom in nine of ten, but about one magnetic run in fifty ended in another state."}, "notes": ["A learned potential took the relaxation's first steps, and DFT finished it. No distortion of lower symmetry was looked for, except any that an order of spins or orbitals brings, so the crystal may be unstable against one.", "The hull is built from a list of measured and predicted phases of these elements, in the same method. Most of those were relaxed by a learned potential and then loosely by DFT, which in a few left the potential's cell as it was.", "The energies of the metals with a U, and of O₂, F₂ and Cl₂, each have a shift that is fitted to measured formation enthalpies.", "A label such as Cu1 counts that element's sites, in the structure's order.", "The formation energy is relative to Cu's fitted energy, Mn's fitted energy, Cr's fitted energy, black P (measured enthalpies usually start from red P or else from white P, which lies higher) and O₂'s fitted energy.", "In our tests on ten oxides and oxychlorides of divalent Cu, the gap in r²SCAN with a U missed measured ones by 0.4 eV on average, and was from 1.0 too narrow to 0.4 too wide.", "r²SCAN+U can choose the wrong magnetic order, or give one to a crystal that really has none.", "Where Cu is beyond divalent, the gap and the moments can be false: r²SCAN with a U gave both to LaCuO₃, whose films are paramagnetic metals (Wang et al., arXiv:2504.07369, 2025).", "With a U, an order of the d orbitals can distort a crystal far more than it really does."], "caution": "Some of these results are doubtful; see the notes after them.", "structure": {"cell": {"a": 8.168, "b": 8.366, "c": 8.428, "alpha": 118.68, "beta": 91.1, "gamma": 118.82}, "sites": [["Cu", "1a", 0, 0, 0], ["Cu", "1a", 0.4989, 0.9954, 0.4906], ["Mn", "1a", 0.1369, 0.7115, 0.8514], ["Mn", "1a", 0.362, 0.2875, 0.6452], ["Mn", "1a", 0.8589, 0.2828, 0.1402], ["Cr", "1a", 0.6389, 0.7162, 0.3537], ["P", "1a", 0.0443, 0.7797, 0.2425], ["P", "1a", 0.2501, 0.5083, 0.4632], ["P", "1a", 0.4502, 0.212, 0.9634], ["P", "1a", 0.5505, 0.7917, 0.0357], ["P", "1a", 0.7468, 0.4865, 0.5305], ["P", "1a", 0.954, 0.2114, 0.7467], ["O", "1a", 0.0494, 0.8076, 0.0703], ["O", "1a", 0.0852, 0.3259, 0.2644], ["O", "1a", 0.1131, 0.1795, 0.6841], ["O", "1a", 0.186, 0.6312, 0.6206], ["O", "1a", 0.2452, 0.0223, 0.9431], ["O", "1a", 0.2491, 0.9491, 0.3952], ["O", "1a", 0.3117, 0.3834, 0.5019], ["O", "1a", 0.3828, 0.8108, 0.986], ["O", "1a", 0.4099, 0.6861, 0.4411], ["O", "1a", 0.4338, 0.1755, 0.765], ["O", "1a", 0.4796, 0.423, 0.1188], ["O", "1a", 0.5347, 0.5876, 0.8878], ["O", "1a", 0.5616, 0.8295, 0.2331], ["O", "1a", 0.5884, 0.3083, 0.5548], ["O", "1a", 0.6137, 0.1824, 0.0012], ["O", "1a", 0.682, 0.6091, 0.4947], ["O", "1a", 0.7513, 0.0335, 0.5857], ["O", "1a", 0.7554, 0.9822, 0.0571], ["O", "1a", 0.8079, 0.3617, 0.3705], ["O", "1a", 0.8897, 0.8164, 0.3111], ["O", "1a", 0.9144, 0.6704, 0.7278], ["O", "1a", 0.9432, 0.1821, 0.9171], ["O", "1a", 0.9938, 0.4335, 0.8062], ["O", "1a", 0.9981, 0.5536, 0.1768]], "relaxed_in": "r²SCAN+U (U = 3 eV on Cu, 1.7 eV on Mn and 1 eV on Cr)", "before_relaxation": {"source": "a calculated one from the Alexandria database", "space_group": "R3", "cell": {"a": 8.528, "c": 20.806}, "sites": [["Cu", "3a", 0, 0, 0], ["Cu", "3a", 0, 0, 0.5002], ["Mn", "3a", 0, 0, 0.1411], ["Mn", "3a", 0, 0, 0.3571], ["Mn", "3a", 0, 0, 0.8577], ["Cr", "3a", 0, 0, 0.6397], ["P", "9b", 0.0428, 0.3755, 0.4166], ["P", "9b", 0.0438, 0.6669, 0.9151], ["O", "9b", 0.0002, 0.196, 0.6887], ["O", "9b", 0.0044, 0.8074, 0.3108], ["O", "9b", 0.0147, 0.1795, 0.4227], ["O", "9b", 0.0296, 0.8433, 0.922], ["O", "9b", 0.1404, 0.4676, 0.479], ["O", "9b", 0.1423, 0.6683, 0.8535], ["O", "9b", 0.1658, 0.6826, 0.2419], ["O", "9b", 0.1746, 0.4836, 0.7446]]}}, "values": {"formation_energy_eV_per_atom": -2.122, "energy_above_hull_meV_per_atom": 47, "band_gap_eV": 0.47, "gap_is_direct": false, "least_direct_gap_eV": 0.5, "density_g_per_cm3": 3.63, "volume_Å3_per_atom": 11.63, "magnetic_order": "ferrimagnetic", "kind_of_order_is_decided_in_this_method": true, "net_moment_μB_per_formula_unit": 1.0, "dimensions_of_bonding": 3, "is_polar": true, "nearest_neighbours_Å": {"P–O": 1.49, "Mn–O": 1.83, "Cr–O": 1.91, "Cu–O": 1.96}, "neighbours": {"Cu1": "6 O at 2.01 to 2.32 Å", "Cu2": "6 O at 1.96 to 2.32 Å", "Mn1 and Mn3": "6 O at 1.83 to 1.99 Å [MnO₆ octahedron, angles 78 to 99°]", "Mn2": "6 O at 1.87 to 2.23 Å [MnO₆ octahedron, uneven bonds, angles 74 to 103°]", "Cr": "6 O at 1.91 to 2.08 Å [CrO₆ octahedron, angles 77 to 100°]", "P1, P2, P3, P4, P5 and P6": "4 O at 1.49 to 1.59 Å", "O1, O2, O10, O14, O21 and O22": "1 P at 1.54 to 1.58 Å, 1 Mn at 1.87 to 1.97 Å and 1 Cu at 2.11 to 2.32 Å", "O3, O4, O7, O8, O12, O15, O19, O23 and O24": "1 P at 1.49 to 1.53 Å and 1 Mn at 1.83 to 2.00 Å (P–O–Mn 146 to 156°)", "O5 and O18": "1 P at 1.59 Å, 1 Mn at 1.94 to 1.99 Å and 1 Cu at 2.01 to 2.02 Å", "O6": "1 P at 1.53 Å, 1 Cu at 1.96 Å (P–O–Cu 144°) and 1 Mn at 2.23 Å", "O9, O13 and O17": "1 P at 1.53 to 1.55 Å, 1 Cr at 1.95 to 2.08 Å and 1 Cu at 2.01 to 2.18 Å", "O11, O16 and O20": "1 P at 1.50 Å and 1 Cr at 1.91 to 1.95 Å (P–O–Cr 152 to 154°)"}, "shortest_distances_of_other_pairs_Å": {"Cu–Cr": 2.85, "Cu–Mn": 2.88}, "lowest_mixture_of_other_formulas": [{"formula": "MnPO4", "space_group": "P2_1/c", "share_of_atoms": 0.417, "formation_energy_eV_per_atom": -2.34, "structure_is_by_analogy": true}, {"formula": "CuCr2(P2O7)2", "space_group": "P2_1/c", "share_of_atoms": 0.292, "formation_energy_eV_per_atom": -2.325, "structure_is_by_analogy": true}, {"formula": "Cu2P2O7", "space_group": "C2/c", "share_of_atoms": 0.229, "formation_energy_eV_per_atom": -1.918, "structure_is_from": "the Materials Project"}, {"formula": "MnO2", "space_group": "Pnnm", "share_of_atoms": 0.042, "formation_energy_eV_per_atom": -1.835, "structure_is_from": "the Materials Project"}, {"formula": "O2", "share_of_atoms": 0.021}], "energy_above_that_mixture_meV_per_atom": 47}, "notes_on_the_results": {"notes": ["The crystal's relaxation began in space group R3 with 36 atoms in the primitive cell, and didn't keep that symmetry.", "Through its 6 O, Cu1 shares faces with 2 Mn, and corners with 6 P. Through its 6 O, Cu2 shares faces with 1 Mn and 1 Cr, and corners with 6 P. Through its 6 O, each Mn shares a face with 1 Cu, and corners with 6 P. Through its 6 O, Cr shares a face with 1 Cu, and corners with 6 P. Through its 4 O, each P shares corners with 2 Cu, 3 Mn and 1 Cr.", "No other structure of this formula was found to lie lower.", "Occupations of the d shells' natural orbitals, out of 1 for each spin, with U = 1 eV on Cr and 3 eV on Cu and 1.7 eV on Mn: Cu1, majority 1.00 × 3, 0.99 × 2 and minority 1.00 × 3, 0.99, 0.25; Cu2, majority 1.00 × 3, 0.99 × 2 and minority 1.00 × 3, 0.99, 0.24; Mn1, majority 0.99 × 3, 0.46, 0.45 and minority 0.30, 0.28, 0.16, 0.14, 0.11; Mn2, majority 0.99 × 3, 0.96, 0.39 and minority 0.23, 0.15, 0.09, 0.07, 0.06. Other sites are left out.", "The electrons with a U may settle in several states, and this is the lowest that a search found in this cell. The orbitals with a U have less symmetry than the starting structure, and the atoms were free to follow.", "The band gap is indirect, from the zone-boundary point k = (0, 0.5, −0.5) to a point near k = (0.49, −0.55, 0.3). Both edges of the gap belong to the minority spin. The least direct gap within one spin lies at the zone-boundary point k = (0.5, −0.5, 0). Here k is in the reciprocal axes of the conventional cell."]}, "run_times": {"relaxation_and_ground_state": ["The learned potential PET-OMat, first guess at the structure, which DFT may not use (36 atoms): 10 s on 4 vCPUs (Intel Xeon).", "r²SCAN+U single point, 3 runs (36 atoms, 3×3×3 k-mesh, spin-polarised): 40 s to 9.8 min each on 16 vCPUs (AMD EPYC), summing to 12 min.", "r²SCAN+U search for the lowest filling of the orbitals, 3 runs (36 atoms, spin-polarised, light settings): from 58 s (8 k-points) to 9.8 min (9 k-points) on 4 vCPUs (AMD EPYC), summing to 14 min.", "r²SCAN+U single point, 114 runs (spin-polarised): from 21 s (36 atoms, 3×3×3 k-mesh, light settings) to 4.5 min (72 atoms, 72 k-points) on 16 vCPUs, summing to 2.0 h.", "r²SCAN+U relaxation, 5 runs (spin-polarised): from 92 s (36 atoms, 48 k-points, 7 steps) to 4.6 min (36 atoms, 48 k-points, 16 steps) on 16 vCPUs (AMD EPYC), summing to 16 min.", "r²SCAN+U single point with band energies, 3 runs (36 atoms, 144 k-points, spin-polarised): from 2.0 min (bands at 15 k-points) to 4.8 min (bands at 229 k-points) on 16 vCPUs (AMD EPYC), summing to 9.8 min.", "Together these used 44 vCPU-hours."]}}